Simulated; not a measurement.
{"formula": "MoO3", "space_group": "Pc", "property": "Seebeck coefficient against doping and temperature", "of": {"carriers": "holes"}, "method": {"name": "Boltzmann equation at a constant relaxation time, on HSE06's bands with spin–orbit coupling, as our own script fitted them to its levels and r²SCAN's", "program": "The DFT code and BoltzTraP2 26.3.1", "known_error": "In our only tests with gaps over 1 eV in r²SCAN, on three oxides and TiCoSb, whose gaps reach 2.2 eV, it fell short of all 14 measured coefficients, typically by a third."}, "notes": ["BoltzTraP2 interpolated the bands from 480 k-points that symmetry leaves distinct, and misses further points near the edges by about 2 meV.", "Each mass is that of one parabolic band with as many holes and the same conductivity or Seebeck coefficient.", "The values without an axis are for grains of all orientations side by side. In so low a symmetry the axes are the conductivity's principal ones, which are found anew at each doping and temperature.", "While one sign of carrier conducts, the coefficient depends on how the relaxation time changes with energy, and not on its length. The second set of values has scattering in proportion to the density of states, which in doped crystals missed measurements by more, nearly always falling short, and sometimes had the wrong sign.", "Doping only moves the Fermi level in the static crystal's bands, which is crude at 10²¹ per cm³. Phonon drag and polarons are left out, and whether the crystal can be so doped or so heated isn't calculated.", "The remaining notes are on the crystal's structure and ground state.", "The gap in r²SCAN+rVV10 is typically 20 to 30% too narrow, by our tests."], "caution": "Some of these results are doubtful; see the notes after them.", "structure": {"cell": {"a": 7.474, "b": 5.168, "c": 5.364, "beta": 90.73}, "sites": [["Mo", "2a", 0, 0.2684, 0], ["Mo", "2a", 0.4997, 0.2498, 0.0074], ["O", "2a", 0.0689, 0.452, 0.6666], ["O", "2a", -0.018, 0.0423, 0.2409], ["O", "2a", 0.2742, 0.1612, -0.0282], ["O", "2a", 0.5693, -0.0465, 0.7526], ["O", "2a", 0.4804, 0.548, 1.1624], ["O", "2a", 0.7732, 0.3379, 0.942]], "relaxed_in": "r²SCAN+rVV10", "starting_structure": "a calculated one from the Alexandria database"}, "values": {"net_doping_per_cm3": [1e+18, 1e+19, 1e+20, 1e+21], "seebeck_coefficient_microvolt_per_K": {"300 K": [689, 491, 299, 144], "600 K": [824, 626, 429, 245], "900 K": [878, 680, 482, 287]}, "seebeck_coefficient_with_scattering_by_density_of_states_microvolt_per_K": {"300 K": [608, 410, 220, 69], "600 K": [728, 530, 334, 159], "900 K": [804, 606, 408, 222]}, "seebeck_coefficient_by_axis_microvolt_per_K": {"best conducting": {"300 K": [678, 480, 287, 127], "600 K": [802, 604, 408, 225], "900 K": [861, 662, 465, 272]}, "second": {"300 K": [684, 486, 293, 134], "600 K": [814, 616, 420, 237], "900 K": [873, 675, 477, 284]}, "third": {"300 K": [758, 561, 372, 216], "600 K": [888, 690, 492, 295], "900 K": [912, 713, 515, 314]}}, "conductivity_over_relaxation_time_1e18_per_ohm_m_s": {"300 K": [0.0078, 0.078, 0.77, 7.1], "600 K": [0.0069, 0.069, 0.69, 6.7], "900 K": [0.0064, 0.064, 0.64, 6.3]}, "conductivity_over_relaxation_time_by_axis_1e18_per_ohm_m_s": {"best conducting": {"300 K": [0.012, 0.12, 1.1, 9.9], "600 K": [0.009, 0.09, 0.89, 8.3], "900 K": [0.0076, 0.076, 0.75, 7.3]}, "second": {"300 K": [0.0093, 0.093, 0.91, 8.1], "600 K": [0.0077, 0.077, 0.76, 7.3], "900 K": [0.0069, 0.069, 0.68, 6.7]}, "third": {"300 K": [0.0025, 0.025, 0.26, 3.4], "600 K": [0.0042, 0.042, 0.42, 4.6], "900 K": [0.0048, 0.048, 0.49, 5.0]}}, "fermi_level_below_the_valence_band_top_eV": {"300 K": [-0.14, -0.08, -0.02, 0.07], "600 K": [-0.35, -0.23, -0.11, 0.03], "900 K": [-0.58, -0.4, -0.22, -0.04]}, "conductivity_mass_in_electron_masses": {"300 K": [3.6, 3.6, 3.7, 4.0], "600 K": [4.1, 4.1, 4.1, 4.2], "900 K": [4.4, 4.4, 4.4, 4.5]}, "seebeck_mass_in_electron_masses": {"300 K": [4.5, 4.6, 4.7, 5.8], "600 K": [6.5, 6.5, 6.5, 7.0], "900 K": [6.5, 6.5, 6.6, 6.6]}, "highest_power_factor_over_relaxation_time_1e10_W_per_m_K2_s": {"300 K": 15, "600 K": 41, "900 K": 52}, "doping_at_that_power_factor_per_cm3": {"300 K": 1e+21, "600 K": 1e+21, "900 K": 1e+21}, "seebeck_coefficient_at_that_power_factor_microvolt_per_K": {"300 K": 144, "600 K": 245, "900 K": 287}, "gap_of_these_bands_eV": 3.61}, "ground_state": {"method": "r²SCAN+rVV10", "program": "dft", "energy_above_hull_meV_per_atom": 17, "magnetic_order": "none"}, "notes_on_the_results": {"notes": ["The bands are r²SCAN's, corrected by a fit to HSE06's own levels at 41 k-points. Near the edges the fit misses a point that is left out of it by about 4 meV, on average.", "The bands have a gap of 3.61 eV, against a gap of 2.68 eV in r²SCAN with spin–orbit coupling.", "Within 0.3 eV of their top, the valence bands have maxima at Γ (one valley), at Γ (one valley, 0.06 eV lower), at Γ (one valley, 0.14 eV lower), at the zone-boundary point k = (0, 0.5, 0.5) (one valley, 0.15 eV lower) and further off at other points. Here k is in the reciprocal axes of the conventional cell. Valleys with a barrier of under 15 meV between them count as one.", "The highest power factor is sought among the dopings of 10¹⁷ to 10²¹ per cm³ that give the coefficient the carriers' own sign, and leave the Fermi level within 0.5 eV of the gap. At 300, 600 and 900 K it is still rising at one of those limits.", "The remaining notes are on the crystal's structure and ground state.", "The crystal's relaxation moved far from the starting structure.", "The crystal's strongest bonds, judged by their lengths, formed layers before its relaxation, and now form a three-dimensional network.", "The crystal lies 17 meV per atom above another structure of this formula, in space group P2_1/c."]}, "run_times": {"this_property": ["r²SCAN single point (16 atoms, 48 k-points): 11 s on 4 vCPUs (AMD EPYC).", "r²SCAN single point (16 atoms, 200 k-points): 14 s on 16 vCPUs (AMD EPYC).", "r²SCAN single point with band energies, 2 runs (16 atoms, 48 k-points): 10 s (bands at 81 k-points) and 15 s (bands at 103 k-points) on 16 vCPUs (AMD EPYC).", "r²SCAN single point with band energies (16 atoms, 48 k-points, bands at 15 k-points): 16 s on 4 vCPUs (AMD EPYC).", "r²SCAN+SOC single point with band energies, 9 runs (16 atoms, 48 k-points): from 13 s (bands at 11 k-points) to 53 s (bands at 99 k-points) on 16 vCPUs, summing to 4.8 min.", "Gaussian-process model of a hybrid's correction to the bands, 3 runs: 4 to 6 s each on 4 vCPUs (AMD EPYC), summing to 14 s.", "HSE06+SOC single point with band energies, 2 runs (16 atoms, 24 k-points, light settings): 2.5 min (bands at 18 k-points) and 5.2 min (bands at 12 k-points) on 16 vCPUs.", "BoltzTraP2, band interpolation and Boltzmann transport (16 atoms, 36 bands, 480 irreducible k-points): 11 s on 4 vCPUs (AMD EPYC).", "BoltzTraP2, band interpolation and search for valleys (16 atoms, 36 bands, 480 irreducible k-points): 4 s on 4 vCPUs (AMD EPYC).", "Together these used 3.5 vCPU-hours."]}}